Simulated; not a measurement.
{"formula": "CsNaZrS3", "space_group": "Cmcm", "property": "refractive index and optical absorption", "method": {"name": "r²SCAN+rVV10 by independent particles, moved to HSE06's gap, without excitons, local fields, phonons or spin–orbit coupling", "program": "dft", "known_error": "In our tests on 54 crystals with direct gaps over 1.2 eV, it missed the refractive index measured below the gap by 3% on average, while Abbe numbers were about a quarter too high, and absorption near the edge was often only half the measured."}, "notes": ["The onsets share the error of HSE06's gap. In our tests on 150 semiconductors to which it gave 1 to 4 eV, HSE06 missed the measured gap by 0.3 eV on average, and was up to about 1 eV too narrow in ionic ones.", "Coordinates of k are in the reciprocal axes of the conventional cell.", "The remaining notes are on the crystal's structure and ground state.", "The gap in r²SCAN+rVV10 is typically 20 to 30% too narrow, by our tests."], "values": {"refractive_index_at_long_wavelengths": 2.14, "electronic_permittivity": 4.58, "refractive_index_at_589_nm": 2.27, "refractive_index_at_589_nm_by_polarisation": {"along a": 2.2, "along b": 2.23, "along c": 2.38}, "birefringence_at_long_wavelengths": 0.12, "birefringence_at_589_nm": 0.177, "abbe_number": 9.9, "onset_of_direct_absorption_at_1_per_μm_eV": 2.89, "onset_above_band_gap_eV": 0.17, "onset_of_direct_absorption_at_10_per_μm_eV": 3.16, "direct_absorption_at_589_nm_per_μm": 0, "efficiency_of_an_ideal_solar_cell_0.5_μm_thick_by_direct_absorption_percent": 5.6}, "structure": {"cell": {"a": 7.292, "b": 13.326, "c": 7.026}, "sites": [["Cs", "4c", 0, 0.2367, 0.25], ["Na", "4c", 0, 0.9306, 0.25], ["Zr", "4c", 0, 0.553, 0.25], ["S", "4c", 0, 0.7283, 0.25], ["S", "8e", 0.2674, 0, 0]], "relaxed_in": "r²SCAN+rVV10", "starting_structure": "a calculated one, made by putting other elements into a structure from the Materials Project or the Crystallography Open Database and relaxing it with the learned potential PET-OMat"}, "ground_state": {"method": "r²SCAN+rVV10", "program": "dft", "energy_above_hull_meV_per_atom": 37, "magnetic_order": "none"}, "notes_on_the_results": {"notes": ["Every transition is moved up by 0.59 eV, which makes the least direct gap 2.80 eV, as in HSE06. The band gap in HSE06 is 2.72 eV, and without phonons nothing is absorbed between the two.", "The transition across r²SCAN+rVV10's least direct gap, at the zone-boundary point k = (0, 1, 0), is weak: its Kane energy 2|p|²/m is 0.14 eV, as a mean over polarisations (0.00 along a, 0.00 along b and 0.42 along c). The first transition at that point whose mean Kane energy is 1 eV or more lies 0.33 eV higher.", "Some polarisation reaches 1 per μm at 2.84 eV, and at 4.16 eV all of them do, a spread of 1.31 eV. By axis, it is first reached at 2.98 eV along a, 4.16 eV along b and 2.84 eV along c.", "Up to 10 eV, the mean ε₂, smoothed by 0.1 eV, has peaks of 2.4 at 3.4 eV, 6.8 at 4.6 eV and 5.7 at 6.5 eV.", "Sunlight (AM1.5G) offers 3.8 mA/cm² above the band gap of 2.72 eV, of which a film 500 nm thick on a mirror, with no reflection at its front, absorbs 2.5 by direct transitions. With only the radiative loss of a perfect absorber with that gap, a film's efficiency would be 5.6%."]}, "run_times": {"this_property": ["HSE06 single point with band energies (12 atoms, 36 k-points, bands at 5 k-points): 31 s on 16 vCPUs (Intel Xeon).", "r²SCAN+rVV10 single point with independent-particle optics (12 atoms, 60 k-points, 119 bands, k·p interpolation between the k-points): 81 s on 4 vCPUs (Intel Xeon).", "r²SCAN+rVV10 single point with independent-particle optics (12 atoms, 60 k-points, 1 k-point for the optics, 33 empty bands): 39 s on 4 vCPUs (Intel Xeon).", "Together these used 16 vCPU-minutes."]}}